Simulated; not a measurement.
{"formula": "MnV2O6", "space_group": "C2/c", "property": "magnetic ground state among collinear orders", "method": {"name": "r²SCAN+U (U = 1.7 eV on Mn and 1 eV on V)", "program": "dft", "known_error": "On oxides and halides with a U in our tests, it told rightly whether a magnet has a net moment or is an antiferromagnet in 158 of 184, missed measured ordered moments by 0.3 μB on average, and gave an order to 10 of 11 that really have none. Its competing phases and elements may have used any of our builds. Put on one zero, their energies agreed within 0.13 meV per atom in nine of ten, but about one magnetic run in fifty ended in another state."}, "notes": ["The moments are spins alone, and a site's is that within a sphere whose radius is about 0.4 of its atom's shortest bond.", "In our tests on oxides of divalent Mn or Ni, the gap in r²SCAN with a U was mostly too narrow, by up to 1.8 eV."], "caution": "Some of these results are doubtful; see the notes after them.", "values": {"magnetic_order": "ferromagnetic", "kind_of_order_is_decided_in_this_method": true, "net_moment_μB_per_formula_unit": 5.0, "magnetisation_T": 0.46, "site_moments_μB": {"Mn": 4.11, "V": 0.13}, "list_of_orders": [{"order": "parallel spins", "energy_meV_per_magnetic_atom": 0}, {"order": "spins opposed in none of the Mn–Mn pairs at 3.35 Å and half at 5.68 Å", "energy_meV_per_magnetic_atom": 2.6}, {"order": "spins opposed in none of the Mn–Mn pairs at 3.35 Å and all at 5.68 Å", "energy_meV_per_magnetic_atom": 5.4}, {"order": "spins opposed in half of the Mn–Mn pairs at 3.35 Å and half at 5.68 Å", "energy_meV_per_magnetic_atom": 7.0}, {"order": "spins opposed in all of the Mn–Mn pairs at 3.35 Å and all at 5.68 Å", "energy_meV_per_magnetic_atom": 13.8}]}, "structure": {"cell": {"a": 10.136, "b": 9.138, "c": 5.835, "beta": 110.81}, "sites": [["Mn", "4e", 0, 0.0896, 0.25], ["V", "8f", 0.2016, 0.4116, 0.244], ["O", "8f", 0.1206, 0.0765, 0.641], ["O", "8f", 0.1393, 0.4952, 0.9514], ["O", "8f", 0.1487, 0.24, 0.2211]], "relaxed_in": "r²SCAN+U (U = 1.7 eV on Mn and 1 eV on V)", "starting_structure": "a calculated one from the Materials Project"}, "ground_state": {"method": "r²SCAN+U", "program": "dft", "energy_above_hull_meV_per_atom": 0}, "notes_on_the_results": {"notes": ["By their coarse meshes of k-points, the list's energies can be several meV off.", "This is the lowest state found from ten collinear starts. The list's distances and energies, per Mn, are from rougher runs with fewer k-points, on the structure relaxed from parallel spins. With the full k-points, and relaxed only where that promised a gain, the best other state lies 2.6 meV per Mn higher. The list leaves out further states, from +7.0 up."]}}